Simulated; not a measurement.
{"fragment": "AlH(CH3)", "formula": "AlCH4", "covered_by": "acac*, 4 in the cell, or 2.5 a nm²", "abbreviations": {"acac": "acetylacetonate, C5H7O2"}, "face": "RuAl(100)", "about": "Part of a network of reactions for the thermal atomic layer deposition of RuAl on itself. The slab was cut from the crystal at rev-vdW-DF2's lattice (a = 2.993 Å), and is 8.8 Å thick, with its lowest 57% of atoms held and Al outermost. In rev-vdW-DF2 it had the lowest surface energy of 8 endings of 5 low-index faces that aren't polar, each in its smallest cell, at chemical potentials midway between those of the film's equilibria with its two neighbouring solids. In rev-vdW-DF2's tests of this slab with Cl, CO and an adatom, a finer k-mesh than the energies' moved an energy of adsorption by up to 0.02 eV (0.9%), a wider cell (where the site was the same) by 0.02 eV (0.9%), and more held layers by 0.02 eV (1.2%), where the percentages are of those energies' mean size.", "method": "Plane-wave PAW DFT in our DFT code. rev-vdW-DF2 made the structures and vibrations, from starts that learned potentials proposed, and r²SCAN+rVV10, optB88-vdW and RPBE are single points on those structures. optB88-vdW is close kin to rev-vdW-DF2, so their agreement shows little. RPBE has no dispersion, so it binds large fragments too weakly, to the slab and to each other. A star marks what is adsorbed. Energies are electronic, with no zero-point energy unless they say so. PET-MAD ran with D3 dispersion. The slab is Al72Ru54, with its lowest 72 atoms held, in a cell of 1.61 nm² by 27.5 Å, with a dipole correction. Its k-mesh is 2×2 shifted for structures and 3×3 for energies, which are extrapolated from a Gaussian smearing of 0.2 eV. Each energy had a search for lower electronic states. rev-vdW-DF2's also tested for a magnet, and the other methods have spin only where it found one. In a bond or a structure the slab's atoms are marked (s) and the layer's (l), and z is from the slab's highest atom under the layer alone. Atoms count as bonded within 1.22 times the sum of their covalent radii plus 0.1 Å, and hollows of different stacking aren't told apart. Wavenumbers are with the slab held still, so by the reduced mass the stretch of a bond to one of its atoms is too low, by up to about half where that atom is much the lighter. The layer is held still too, so the stretch of a heavy atom's bond to one of its light atoms can be several times too low. The layer's copies are spectators, and whatever the equation names is added to them. Every structure has that same count, which stay whole on the slab but are arranged anew, and its energy is taken against the layer alone, as its own search arranged it, which needn't be the lowest way. What is added can squeeze the spectators into the rest of a small cell, which can cost more than on a wide face at this coverage. Only a metal atom that is added, bare or in a complex, may bond to spectators, and not if one of its ligands is their like. Any other bond to one counts as another species, and so as another step. Whether such a layer would form, or last at a process's temperature, isn't tested here.", "the_layer_alone_in_rev-vdW-DF2": {"copies_by_their_bonds": {"O to 1 Al (×2)": 3, "C to 1 Al; O to 1 Al (×2)": 1}}, "known_errors": ["Against 9 binding energies of H, O and small molecules on Ru, Rh and Ir, derived from measurements, the mean absolute error was 0.33 eV (29% of the mean size) in rev-vdW-DF2, 0.49 (43%) in r²SCAN+rVV10, 0.33 (29%) in optB88-vdW and 0.29 (25%) in RPBE. In rev-vdW-DF2, all of them were too strong. RPBE's error is mostly that of NH₃ and two alkanes, which it binds too weakly or not at all. In rev-vdW-DF2, 7 differences between them of over 0.2 eV (0.61 on average) were 25% off, and 100% had the right sign. So rev-vdW-DF2 missed our pass mark (0.2 eV and 25%, with differences under 50% off and 85% right in sign). Trends between faces are barely tested. No measured case had a halogen, a precursor or a large ligand, or was on Mo or a compound.", "In all 26 whole reactions that were checked against tabulated enthalpies (of metal halides, carbonyls and RuO₄), all four methods put the way from the gaseous precursor to the film too far uphill, by a mean 1.6 to 1.9 eV a molecule (47% to 57% of the mean size). Their spread doesn't show this error, and how it's shared among the steps is unknown.", "That check is of clean faces. Among spectators only two values were checked, water's binding among O on Ru and CO's barrier to burning among O on Rh (with 0.44 of a layer, against the measured 0.5), and the mean absolute error was 0.18 eV (20% of the mean size) in rev-vdW-DF2, 0.33 (37%) in r²SCAN+rVV10, 0.18 (21%) in optB88-vdW and 0.27 (30%) in RPBE. These are too few for a pass.", "A lower arrangement may exist. A fragment that is no step's reactant has seldom had such a start.", "Of 161 random states and tops on covered faces, a search twice as long from another seed found one lower by over 0.1 eV for 29 (18%), by 1.12 eV at most, and only a higher one for 25. It found one for 1 of the 2 that had none.", "In 14 random cases with no spin in the narrower cells, VASP's r²SCAN+rVV10 gave the saddles' heights over their two ends within 0.008 eV of this program's on average (1.0% of their mean size), and 0.04 eV at worst."], "search": "The learned potential PET-MAD relaxed 68 starts, and then 48 changes to the lowest. Some were set aside, as it broke up (4 starts); a spectator broke up (1 start). Another learned potential relaxed the lowest again. DFT relaxed 4 of the proposed structures.", "reaction": "Al(solid) + CH4(g) → AlH(CH3)*", "its_energy_eV": {"covered": {"rev-vdW-DF2": -0.72, "r²SCAN+rVV10": -0.89, "optB88-vdW": -0.93, "RPBE": 0.15, "range": "1.08 eV, 161% of their mean size (0.21 eV without RPBE)", "signs": "differ, but only by RPBE's"}, "clean": {"rev-vdW-DF2": 0.2, "r²SCAN+rVV10": 0.22, "optB88-vdW": 0.05, "RPBE": 0.54}}, "rise_from_the_clean_face_eV": {"rev-vdW-DF2": -0.92, "r²SCAN+rVV10": -1.11, "optB88-vdW": -0.98, "RPBE": -0.39, "range": "0.72 eV, 85% of their mean size (0.19 eV without RPBE)", "signs": "agree"}, "in_rev-vdW-DF2": {"bonded": "Al to 4 Al and 1 Ru; H to 1 Al; Al to a spectator's O (×2)", "bonded_on_the_clean_face": "Al to 4 Al and 1 Ru; H to 1 Al", "bonds_to_the_slab_Å": {"Al1–Al(s)": [2.78, 2.81, 2.94, 3.05], "Al1–Ru(s)": [3.04], "H6–Al(s)": [1.69]}, "own_bonds_Å": {"Al1–C2": 1.98, "C2–H3": 1.1, "C2–H4": 1.1, "C2–H5": 1.1, "Al1–H6": 2.01}, "bader_charge_e": 0.5, "bader_charges_e": {"Al1": 2.04, "C2": -0.66, "H3": -0.02, "H4": -0.02, "H5": -0.03, "H6": -0.82}, "work_function_eV": {"the_layer_alone": 2.97, "with_it": 2.96}, "wavenumbers_cm-1": "100 128 172 224 265 341 604 613 654 669 752 1151 1397 1410 1521 2922 2999 3035", "to_the_nearest_spectators_Å": ["Al1–O(l) 1.87", "Al1–O(l) 1.95", "H4–H(l) 2.34", "H6–H(l) 2.60"], "structure_Å": "Al1 0.00 0.00 1.76; C2 -0.02 0.73 3.60; H3 0.69 0.09 4.16; H4 0.37 1.75 3.66; H5 -0.99 0.69 4.11; H6 -2.01 0.10 1.69; Ru(s) -0.23 0.15 -1.27; Al(s) -0.27 -2.07 -0.12; Al(s) -0.23 2.33 -0.19; Al(s) 1.97 0.17 -0.19; Al(s) -2.37 0.16 0.04; O(l) -0.13 -1.86 1.77; O(l) 1.93 -0.14 1.59; H(l) -0.23 3.95 4.21; H(l) -3.00 -1.26 3.67"}, "notes": ["Some of the clean face's values are from a cell of another width."], "run_times": ["a search for a fragment's layers with the learned potential PET-MAD (266 atoms): 10,473 s on 16 vCPUs (AMD EPYC).", "anneals by molecular dynamics, and relaxations with a learned potential, and not DFT (182 atoms): 135 s on one shared H100.", "relaxations with a learned potential, and not DFT, 2 runs (182 to 188 atoms): 2 to 4 s each on one shared H100.", "rev-vdW-DF2 relaxation of a slab in our DFT code, 8 runs (182 to 188 atoms): 418 to 1,521 s each on 16 vCPUs (AMD EPYC, Intel Xeon).", "rev-vdW-DF2 single point on a slab in our DFT code, with a search for lower electronic states, 4 runs (182 to 188 atoms): 48 to 1,594 s each on 16 vCPUs (AMD EPYC, Intel Xeon).", "a search for a fragment's poses with the learned potential PET-MAD (132 atoms): 270 s on 16 vCPUs (AMD EPYC).", "a search for a fragment's poses among spectators with the learned potential PET-MAD (188 atoms): 1,277 s on 16 vCPUs (Intel Xeon).", "r²SCAN+rVV10 single point on a slab in our DFT code, with a search for lower electronic states, 2 runs (182 to 188 atoms): 217 to 230 s each on 16 vCPUs (AMD EPYC).", "optB88-vdW single point on a slab in our DFT code, with a search for lower electronic states, 2 runs (182 to 188 atoms): 145 to 203 s each on 16 vCPUs (AMD EPYC, Intel Xeon).", "RPBE single point on a slab in our DFT code, with a search for lower electronic states, 2 runs (182 to 188 atoms): 90 to 105 s each on 16 vCPUs (AMD EPYC, Intel Xeon).", "rev-vdW-DF2 force constants of an adsorbate by finite differences in our DFT code (188 atoms): 1,277 s on 16 vCPUs (AMD EPYC)."]}